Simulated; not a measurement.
{"formula": "Mn2IrSi", "space_group": "F-43m", "property": "optical response and colour of a metal", "method": {"name": "r²SCAN", "program": "dft", "known_error": "In our tests on 21 metals, its reflectance near 633 nm missed the measured one by 4 percentage points in the median, but by 19 to 28 in copper, TiN and AuAl₂, and in an earlier test by 38 in VN."}, "notes": ["The spectrum is that of independent particles, without local fields or spin–orbit coupling. The free electrons' damping isn't calculated, but taken as 0.1 eV. The transitions between bands are smeared by 0.1 eV, and their lifetimes, which would smooth peaks and dips, are left out.", "A reflectance is a flat surface's at normal incidence, and the colour is that of its mirror reflection in daylight. They and ε are means over polarisations. The film is free-standing and has that mean ε, and the sunlight is AM1.5G. The sphere is far smaller than the wavelength, and a value for a range is a mean over photon energy. The dip is the lowest clear local minimum from 390 to 750 nm, and its place is only rough.", "These are the figures of the magnetic order that is given, and can change much with that order. The plasma energy and colour can be far off if the moments are false. Its magnetic order, with its orbitals, has less symmetry than the structure, and so adds to any difference between polarisations. Domains, or warmth, would average that part out.", "The lowest plasmon is taken as the first energy at which ε₁ rises through zero with an ε₂ under 2, or under 5 if that zero is sharp. The strongest peak of energy loss can lie far higher. Over 8 eV ε₁ often grazes zero, so the plasmon can be many eV wide, and another zero could have counted. Its energy hasn't been tested against measurement.", "The remaining notes are on the crystal's structure and ground state.", "r²SCAN can give a metal moments that are too large, or that the real one lacks, and can choose the wrong order.", "r²SCAN's large moments on Mn made several metals' volumes over 5% too large in our tests."], "caution": "The crystal's structure or ground state is in some doubt; see the notes after the results.", "structure": {"cell": {"a": 5.963}, "sites": [["Mn", "4a", 0, 0, 0], ["Mn", "4c", 0.25, 0.25, 0.25], ["Ir", "4b", 0.5, 0.5, 0.5], ["Si", "4d", 0.75, 0.75, 0.75]], "relaxed_in": "r²SCAN", "starting_structure": "a calculated one from the Open Quantum Materials Database"}, "values": {"unscreened_plasma_energy_of_free_electrons_eV": 3.17, "polarisation_of_plasmon_and_onset": "in the direction in which the crystal conducts best", "lowest_plasmon_eV": 19.51, "interband_onset_eV": null, "reflectance_percent": {"450 nm": 45, "550 nm": 51, "633 nm": 46, "650 nm": 47}, "permittivity_at_633_nm": {"ε1": 8.3, "ε2": 17}, "dip_in_reflectance": {"wavelength_nm": 630, "reflectance_percent": 46}, "interband_ε2": {"0.5 eV": 41, "0.75 eV": 32, "1 eV": 33, "1.25 eV": 20, "1.5 eV": 23, "2 eV": 18, "3 eV": 16, "5 eV": 11}, "colour_CIELAB": {"L*": 76, "a*": -3, "b*": 3, "C*": 4}, "sunlight_absorbed_by_an_opaque_piece_percent": 48, "daylight_through_a_10_nm_film_percent": 23, "width_of_hyperbolic_range_eV": null, "absorption_of_a_small_sphere_in_water_um2_per_um3": {"400 to 700 nm": 12, "700 to 1350 nm": 5.3}, "mean_interband_ε2_from_800_to_2500_nm": 28}, "ground_state": {"method": "r²SCAN", "program": "dft", "energy_above_hull_meV_per_atom": 148, "magnetic_order": "antiferromagnetic", "kind_of_order_is_decided_in_this_method": false}, "notes_on_the_results": {"notes": ["The free electrons' plasma energy is 3.17 eV (3.3 at 45° from b, 3.3 at 35° from a and 2.8 at 55° from c). The plasmon is given for light polarised in the direction in which the crystal conducts best. That polarisation's ε₁ first rises through zero at 0.73 eV, but with an ε₂ of 30 that is too damped to count as a plasmon. The lowest zero that is sharp, or has little loss, is the plasmon at 19.51 eV.", "For light polarised in the direction in which the crystal conducts best, the ε₂ of the transitions between bands is already over 1 at 0.3 eV, the lowest energy that is looked at, so no onset is given. A clear window, in which it stays under 1 just above the plasmon, is looked for only where the plasmon lies under 5 eV.", "At 633 nm, depending on the polarisation, the reflectance runs from 44 to 48%, a contrast of 3 points by the unrounded values.", "The absorption of a small sphere of it in water has no strong, clear peak between 0.5 and 5 eV, but rises to 46 μm² per μm³ by 5 eV. The sphere's plasmon needs ε₁ near −3.5 and a small ε₂.", "From 4.87 eV to 5.08 eV, ε₁ is negative for one polarisation and positive for another, and that is the widest of several such stretches. But to count as hyperbolic it has to be larger in size than ε₂ in both, and no such range is 0.05 eV wide. Within that stretch it comes nearest at 4.94 eV, where ε is −0.52 + 10i at 35° from a and 0.55 + 11i at 55° from c.", "The order of its spins splits polarisations that the structure makes alike, so its contrast between polarisations and any hyperbolic range may owe something to that order, and aren't given as values.", "The remaining notes are on the crystal's structure and ground state.", "The magnetic order is undecided, since the lowest states are too close to rank with confidence.", "In its magnetic order, a distortion strains the crystal by up to 0.3% and shifts atoms by up to 0.03 Å, which is averaged out in the structure that is given."]}, "run_times": {"this_property": ["r²SCAN single point with independent-particle optics (8 atoms, 864 k-points, 116 bands, k·p interpolation between the k-points, spin-polarised): 4.2 min on 4 vCPUs (AMD EPYC)."]}}